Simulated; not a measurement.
{"guest": "Nb", "face": "Al₃Sc(111)", "about": "Nb in place of Al, from the face inwards. That bears on whether it gathers at the face of a growing film of Al3Sc, or is buried in it. The face was cut from the crystal with a = 4.09 Å, with Al and Sc outermost.", "method": "Plane-wave PAW DFT in VASP 6.6.1, with its usual datasets at 450 eV. rev-vdW-DF2 made the structures, from the proposals of the learned potential PET-MAD. RPBE, BEEF-vdW and r²SCAN+rVV10 are single points on those, with all lengths scaled to each one's own lattice. The face is an ideal one, in a small cell with no other defect, and energies are electronic unless they say otherwise. The slab is Al54Sc18, 12.0 Å thick with its lowest 24 atoms held, in a cell of 0.87 nm² by 25.3 Å. Its k-mesh is 2×2 shifted for structures and 4×4 shifted for energies, which are extrapolated from a Gaussian smearing of 0.2 eV, and have a dipole correction. The slab's runs have no spin, and each state was tested for a magnet from one start in rev-vdW-DF2. Against rev-vdW-DF2's, lengths are +1.1% in RPBE, +0.1% in BEEF-vdW, -0.3% in r²SCAN+rVV10. The guest is counted from solid Nb, and the atom that it replaces from solid Al, which needn't be in equilibrium with this compound.", "search": "One Al atom was replaced in each of 3 of its planes. At each site, PET-MAD relaxed 32 starts up to 1.5 Å off the site, and DFT the lowest one or two that stayed within 2.4 Å of it and left the other atoms on theirs. Any structure in which whole planes of the film had slid was set aside, even if lower, since these values are for the unfaulted film. The guest may be lower between the atoms, on top of the face, or where a neighbour has filled the site, none of which is sought here, and nor is any barrier.", "known_errors": ["Our check against measurements, mostly quoted ones, had only lone atoms in pure metals, with no halogen and only two on a lattice site. It added the interstitials' zero-point energies. For the deepest H's energy against the enthalpy of solution in the bulk, in 14 cases (H), rev-vdW-DF2 was off by a mean 0.11 eV (24% of their mean size), and by 21% in the changes between them, which met our mark. The first figure is 42% in RPBE, 52% in BEEF-vdW and 23% in r²SCAN+rVV10. For the face's state against the deepest, beside the enthalpy of segregation, in 15 cases (C, S, Si and H), rev-vdW-DF2 was off by a mean 0.29 eV (23% of their mean size), and by 56% in the changes between them, which missed our mark. The first figure is 25% in RPBE, 25% in BEEF-vdW and 30% in r²SCAN+rVV10. Those on a lattice site were off by 0.70 eV (50%) and 0.75 eV (79%), against measurements that we had marked beforehand as weak.", "In random samples, the differences between a case's states and tops moved by a mean 0.01 eV (1% of their mean size) and at most 0.10 eV, in 174 cases, with two more k-points each way in rev-vdW-DF2. Lone atoms' formation energies then moved by a mean 0.01 eV (1% of their mean size) and at most 0.14 eV, in 171 cases. The Bader charges' grid wasn't tested.", "Our DFT code, a second code with its own datasets, differed on the energies between states and tops by a mean 0.02 eV (1% of their mean size) and at most 0.14 eV, in 122 cases, and in r²SCAN+rVV10 by a mean 0.02 eV (1% of their mean size) and at most 0.15 eV, in 122 cases. It didn't repeat the formation energies.", "On lattice sites, a larger slab moved those differences in rev-vdW-DF2 by a mean 0.11 eV (13% of their mean size) and at most 0.53 eV, in 18 cases, and the formation energies by a mean 0.09 eV (5% of their mean size) and at most 0.59 eV, in 20 cases.", "Between the atoms, a larger slab moved those differences in rev-vdW-DF2 by a mean 0.08 eV (4% of their mean size) and at most 0.37 eV, in 9 cases, and the formation energies by a mean 0.05 eV (4% of their mean size) and at most 0.20 eV, in 9 cases.", "With three times the starts, on the same potential, 1 of 119 states and 1 of 15 tops were new or over 0.05 eV lower."], "sites": [{"site_under_the_outermost_atoms_Å": 0.0, "the_guest_lies": "in the site", "formation_energy_eV": {"rev-vdW-DF2": 1.61, "RPBE": 1.45, "BEEF-vdW": 1.48, "r²SCAN+rVV10": 1.56, "range": "0.16 eV, 10% of their mean size", "signs": "agree"}, "energy_over_that_at_4.9_Å_eV": {"rev-vdW-DF2": 0.43, "RPBE": 0.38, "BEEF-vdW": 0.33, "r²SCAN+rVV10": 0.34, "range": "0.10 eV, 27% of their mean size", "signs": "agree"}, "in_rev-vdW-DF2": {"move_off_the_site_Å": 0.15, "height_over_the_clean_face's_outermost_atoms_Å": -0.12, "nearest_neighbours_Å": {"Al": [2.86, 2.86, 2.88, 2.88, 2.88, 2.88], "Sc": [2.88, 2.88, 2.94]}, "bader_charge_e": -0.35, "largest_move_of_a_film_atom_Å": 0.07, "it_and_its_neighbours_Å": "Nb 0.00 0.00 -0.12; Al -2.51 -1.37 -0.08; Al 0.07 -2.86 -0.08; Al -0.75 1.47 -2.48; Al 1.65 0.09 -2.48; Sc -2.47 1.49 -0.21; Sc 2.52 -1.39 -0.21; Al 2.47 1.49 -0.09; Al 0.06 2.88 -0.09; Sc -0.81 -1.39 -2.58"}}, {"site_under_the_outermost_atoms_Å": 2.5, "the_guest_lies": "in the site", "formation_energy_eV": {"rev-vdW-DF2": 1.05, "RPBE": 0.96, "BEEF-vdW": 1.0, "r²SCAN+rVV10": 1.07, "range": "0.11 eV, 11% of their mean size", "signs": "agree"}, "energy_over_that_at_4.9_Å_eV": {"rev-vdW-DF2": -0.13, "RPBE": -0.12, "BEEF-vdW": -0.14, "r²SCAN+rVV10": -0.15, "range": "0.03 eV, 22% of their mean size", "signs": "agree"}, "in_rev-vdW-DF2": {"move_off_the_site_Å": 0.04, "height_over_the_clean_face's_outermost_atoms_Å": -2.47, "nearest_neighbours_Å": {"Al": [2.84, 2.84, 2.87, 2.87, 2.9, 2.9, 2.9, 2.9], "Sc": [2.87, 2.93, 2.93, 2.98]}, "bader_charge_e": -0.44, "largest_move_of_a_film_atom_Å": 0.1, "it_and_its_neighbours_Å": "Nb 0.00 0.00 -2.47; Al -2.46 -1.42 -2.52; Al 0.00 -2.84 -2.52; Sc 0.85 1.47 -0.16; Al 2.48 1.44 -2.52; Al 0.01 2.87 -2.52; Al 0.81 -1.48 -0.12; Al -1.69 -0.04 -0.12; Al -0.79 1.44 -4.87; Al 1.64 0.03 -4.87; Sc 2.54 -1.45 -2.57; Sc -2.53 1.47 -2.57; Sc -0.84 -1.45 -4.94"}}, {"site_under_the_outermost_atoms_Å": 4.9, "the_guest_lies": "in the site", "formation_energy_eV": {"rev-vdW-DF2": 1.18, "RPBE": 1.08, "BEEF-vdW": 1.14, "r²SCAN+rVV10": 1.22, "range": "0.14 eV, 12% of their mean size", "signs": "agree"}, "in_rev-vdW-DF2": {"move_off_the_site_Å": 0.03, "height_over_the_clean_face's_outermost_atoms_Å": -4.89, "nearest_neighbours_Å": {"Al": [2.83, 2.83, 2.85, 2.85, 2.86, 2.86, 2.87, 2.87], "Sc": [2.92, 2.94, 2.94, 2.96]}, "bader_charge_e": -0.45, "largest_move_of_a_film_atom_Å": 0.1, "it_and_its_neighbours_Å": "Nb 0.00 0.00 -4.89; Al 0.01 2.83 -4.92; Al 2.44 1.43 -4.92; Al -2.46 -1.44 -4.90; Al -0.01 -2.85 -4.90; Al 1.64 0.02 -7.24; Al -0.80 1.43 -7.24; Al 0.82 -1.45 -2.55; Al -1.67 -0.02 -2.55; Sc 0.84 1.45 -2.49; Sc -2.55 1.46 -4.91; Sc 2.54 -1.48 -4.91; Sc -0.85 -1.47 -7.32"}}], "run_times": ["rev-vdW-DF2 single points on a crystal at several volumes in VASP, 3 runs (1 to 4 atoms): 364 to 396 s each on 16 vCPUs (AMD EPYC).", "RPBE single points on a crystal at several volumes in VASP, 3 runs (1 to 4 atoms): 19 to 30 s each on 16 vCPUs (AMD EPYC, Intel Xeon).", "BEEF-vdW single points on a crystal at several volumes in VASP, 3 runs (1 to 4 atoms): 347 to 408 s each on 16 vCPUs (AMD EPYC).", "r²SCAN+rVV10 single points on a crystal at several volumes in VASP, 3 runs (1 to 4 atoms): 96 to 170 s each on 16 vCPUs (AMD EPYC).", "a search with the learned potential PET-MAD, 4 runs (72 atoms): 58 to 74 s each on 16 vCPUs (AMD EPYC).", "rev-vdW-DF2 relaxation of a slab in VASP, with the learned potential PET-MAD choosing the steps, 5 runs (72 atoms): 397 to 617 s each on 16 vCPUs (AMD EPYC).", "rev-vdW-DF2 single point on a slab in VASP, with Bader's charges by critic2, 4 runs (72 atoms): 426 to 785 s each on 16 vCPUs (AMD EPYC, Intel Xeon).", "RPBE, BEEF-vdW and r²SCAN+rVV10 single points on a slab in VASP, 4 runs (72 atoms): 2,401 to 5,198 s each on 16 vCPUs (AMD EPYC, Intel Xeon).", "rev-vdW-DF2 test for spin in VASP, 4 runs (72 atoms): 769 to 1,471 s each on 16 vCPUs (AMD EPYC)."]}